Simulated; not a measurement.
{"material": "amorphous Hf₀.₉Si₀.₁O₂ on Ge₇Sn", "family": "amorphous insulators on silicon, germanium and other cubic channels", "design": {"channel": "Ge7Sn", "host": "Hf", "guest": "Si", "share": 0.1, "nitrogen": 0}, "what": "one periodic stack of amorphous Hf₀.₉Si₀.₁O₂ and Ge₇Sn(001), with two interfaces", "formula": "Hf39Sn12Ge76O102Si4", "method": "A stack is periodic, with two abrupt interfaces on Ge₇Sn(001), and has no native oxide, interlayer, hydrogen or fixed charge. The insulator has just enough extra anions to take the electrons of the faces' cut bonds. The channel is an unstrained, ordered cell of eight atoms, and not a random alloy. The insulator was melted and quenched between the faces by the learned potential PET-MAD, with every mass set to 25 u, under restraints that keep the channel whole, its back bonds free of anions, the anions apart and the film unpolarised. Then r²SCAN relaxed it for up to about eight steps at one k-point, with the channel's inner planes held, and lined up the two sides by the potentials at their atoms. The insulator's edges are medians over 6 cells of the glass alone, which PET-MAD quenched and r²SCAN relaxed. They are from PBE0 with 1/ε∞ of exact exchange, in one snapshot of PET-MAD's zero-point and 300 K vibrations. The channel's edges are HSE06's at r²SCAN's lattice, with the valence edge raised as spin–orbit coupling raises r²SCAN's. The code is our DFT code, but for the channel's lattice and spin–orbit shift and the glass's ε∞, which are VASP's.", "check_against_measurements": {"summary": "This method failed its check, against internal photoemission from one group on 12 channels and photoemission from seven groups on silicon. Between channels, a change in the insulator's conduction edge over the channel's valence edge was 0.68 eV off (root mean square), where 0.5 was allowed and predicting no change gives 0.70. A change of insulator was 0.69 eV off for electrons, against 0.64, and 0.87 for holes, against 0.92. Without silica, both were about twice as far off as predicting no change. Against internal photoemission, the conduction edges of insulators other than silica lay 0.5 eV too low on silicon, on average, and 0.5 eV too high on germanium. Barriers for holes were 0.7 eV too high on average, and Al₂O₃'s and HfO₂'s on silicon 0.9 to 2.3 eV too high. Nine of the alloy channels weren't compared, SiGe among them. The channel's gap, which the barrier for electrons subtracts, is unchecked, as are the density, the permittivity and the bonds.", "properties": {}}, "caveats": ["The potential feels no long-range field, and it sets where the ions near the interface end up, and so the interface's dipole. Melting eight pairs again in r²SCAN moved their mean barriers by up to 0.7 eV, and the standard errors leave that out.", "A stack has a gap if r²SCAN gives it over 0.3 eV at its one k-point. The others are averaged in, and the mean is unsound if they are the majority.", "By our own rule, a cell is partly crystallised if its cations' strongest Bragg peak is over half a perfect crystal's. Glassy ones have 0.15 to 0.4 of it, and some lie between.", "The hybrid's gaps of these glasses can miss those of real films by about 2 eV either way. Silica's is 9.9 eV against a measured 8.9 (Afanas'ev and Stesmans, 2000)."], "caution": "Some of these results are doubtful; see the notes after them.", "this_stack": {"electron_barrier_ev": 3.194, "hole_barrier_ev": 3.27, "r2scan_gap_at_one_k_point_ev": 0.794}, "mean_of_all_stacks": {"electron_barrier_ev": 3.35, "hole_barrier_ev": 3.111, "percent_with_a_gap": 70.0}, "partly_crystallised": false, "strongest_bragg_peak_of_the_cations": 0.332, "mean_atom_of_the_channel_faces": {"bonds_to_insulator_anions": 2.125, "bonds_to_insulator_cations": 0.0, "bonds_along_the_face": 0.0, "share_with_under_four_bonds": 0.062}, "largest_force_left_ev_angstrom": 0.523, "quench_ps": 13.8, "structure_from_learned_potential": {"lattice_angstrom": [[11.592, 0.0, 0.0], [0.0, 11.592, 0.0], [0.0, 0.0, 31.324]], "sites_fractional": [["Ge", 0.9854, 0.9645, 0.4683], ["Ge", 0.2418, 0.289, 0.4576], ["Ge", 0.0218, 0.3801, 0.5117], ["Ge", 0.2268, 0.785, 0.471], ["Ge", 0.552, 0.0073, 0.4683], ["Ge", 0.7308, 0.2429, 0.4583], ["Ge", 0.476, 0.4696, 0.473], ["Ge", 0.8017, 0.7421, 0.4718], ["Ge", 0.1029, 0.4063, 0.4124], ["Sn", 0.374, 0.1156, 0.4259], ["Ge", 0.1154, 0.8752, 0.4134], ["Sn", 0.37, 0.6375, 0.4286], ["Ge", 0.6116, 0.378, 0.4167], ["Sn", 0.8886, 0.1238, 0.4192], ["Ge", 0.6494, 0.8596, 0.4208], ["Sn", 0.9164, 0.5826, 0.4227], ["Ge", 0.0069, 0.2573, 0.369], ["Ge", 0.2468, 0.9976, 0.3717], ["Ge", 0.9978, 0.744, 0.3703], ["Ge", 0.2533, 0.5089, 0.3714], ["Ge", 0.4948, 0.2467, 0.3718], ["Ge", 0.7521, 0.9964, 0.3716], ["Ge", 0.505, 0.7533, 0.3748], ["Ge", 0.748, 0.4973, 0.3731], ["Ge", 0.125, 0.125, 0.3253], ["Ge", 0.375, 0.375, 0.3253], ["Ge", 0.125, 0.625, 0.3253], ["Ge", 0.375, 0.875, 0.3253], ["Ge", 0.625, 0.125, 0.3253], ["Ge", 0.875, 0.375, 0.3253], ["Ge", 0.625, 0.625, 0.3253], ["Ge", 0.875, 0.875, 0.3253], ["Ge", 0.0041, 0.9959, 0.2806], ["Ge", 0.2459, 0.2541, 0.2806], ["Ge", 0.0041, 0.4959, 0.2806], ["Ge", 0.2459, 0.7541, 0.2806], ["Ge", 0.5041, 0.9959, 0.2806], ["Ge", 0.7459, 0.2541, 0.2806], ["Ge", 0.5041, 0.4959, 0.2806], ["Ge", 0.7459, 0.7541, 0.2806], ["Ge", 0.125, 0.375, 0.2328], ["Sn", 0.375, 0.125, 0.2328], ["Ge", 0.125, 0.875, 0.2328], ["Sn", 0.375, 0.625, 0.2328], ["Ge", 0.625, 0.375, 0.2328], ["Sn", 0.875, 0.125, 0.2328], ["Ge", 0.625, 0.875, 0.2328], ["Sn", 0.875, 0.625, 0.2328], ["Ge", 0.0041, 0.2541, 0.185], ["Ge", 0.2459, 0.9959, 0.185], ["Ge", 0.0041, 0.7541, 0.185], ["Ge", 0.2459, 0.4959, 0.185], ["Ge", 0.5041, 0.2541, 0.185], ["Ge", 0.7459, 0.9959, 0.185], ["Ge", 0.5041, 0.7541, 0.185], ["Ge", 0.7459, 0.4959, 0.185], ["Ge", 0.125, 0.125, 0.1403], ["Ge", 0.375, 0.375, 0.1403], ["Ge", 0.125, 0.625, 0.1403], ["Ge", 0.375, 0.875, 0.1403], ["Ge", 0.625, 0.125, 0.1403], ["Ge", 0.875, 0.375, 0.1403], ["Ge", 0.625, 0.625, 0.1403], ["Ge", 0.875, 0.875, 0.1403], ["Ge", 0.0006, 0.9975, 0.0941], ["Ge", 0.2419, 0.2621, 0.096], ["Ge", 0.0001, 0.498, 0.0938], ["Ge", 0.2526, 0.7525, 0.0953], ["Ge", 0.4997, 0.9959, 0.0921], ["Ge", 0.7453, 0.2564, 0.097], ["Ge", 0.4975, 0.5008, 0.095], ["Ge", 0.7464, 0.7573, 0.092], ["Ge", 0.1149, 0.3709, 0.0461], ["Sn", 0.3729, 0.1415, 0.0472], ["Ge", 0.1293, 0.8724, 0.0502], ["Sn", 0.3782, 0.6303, 0.0425], ["Ge", 0.627, 0.382, 0.0523], ["Sn", 0.8798, 0.1435, 0.0464], ["Ge", 0.625, 0.8776, 0.0416], ["Sn", 0.8756, 0.6267, 0.0425], ["Ge", 0.0144, 0.2462, 0.9854], ["Ge", 0.217, 0.0246, 0.0054], ["Ge", 0.0261, 0.7477, 0.9979], ["Ge", 0.2095, 0.5251, 0.0013], ["Ge", 0.5224, 0.2619, 0.0012], ["Ge", 0.716, 0.0416, 0.9998], ["Ge", 0.5467, 0.7132, 0.9931], ["Ge", 0.7365, 0.4921, 0.9988], ["O", 0.5154, 0.4708, 0.527], ["O", 0.2504, 0.4747, 0.9497], ["O", 0.5368, 0.1822, 0.8264], ["Hf", 0.8697, 0.3392, 0.9093], ["Hf", 0.688, 0.201, 0.5515], ["O", 0.3314, 0.8832, 0.7267], ["O", 0.939, 0.9843, 0.6421], ["O", 0.1592, 0.2691, 0.5077], ["O", 0.1875, 0.7282, 0.7461], ["Hf", 0.2225, 0.2212, 0.7411], ["O", 0.7143, 0.8971, 0.6696], ["O", 0.7668, 0.6766, 0.5216], ["O", 0.1599, 0.9486, 0.6632], ["O", 0.8556, 0.7262, 0.8673], ["O", 0.1799, 0.1889, 0.824], ["O", 0.4357, 0.0199, 0.6771], ["O", 0.7498, 0.2642, 0.7847], ["Hf", 0.967, 0.0118, 0.9361], ["Hf", 0.9646, 0.3302, 0.7081], ["O", 0.1945, 0.5298, 0.6352], ["Hf", 0.0391, 0.1205, 0.8465], ["Si", 0.1922, 0.2655, 0.5605], ["O", 0.6017, 0.0421, 0.6108], ["O", 0.7843, 0.0144, 0.7552], ["O", 0.9942, 0.8542, 0.9598], ["O", 0.3335, 0.3075, 0.7064], ["Hf", 0.0389, 0.8279, 0.6384], ["O", 0.6952, 0.9233, 0.8454], ["O", 0.5301, 0.9423, 0.5184], ["Hf", 0.701, 0.0473, 0.8916], ["Hf", 0.1264, 0.3778, 0.8139], ["Hf", 0.8796, 0.8629, 0.8323], ["O", 0.5022, 0.7557, 0.941], ["O", 0.8823, 0.7987, 0.6054], ["O", 0.0653, 0.2971, 0.7615], ["Hf", 0.3776, 0.0552, 0.912], ["Si", 0.4587, 0.712, 0.8952], ["O", 0.3725, 0.8163, 0.8796], ["O", 0.0539, 0.4614, 0.6862], ["O", 0.2849, 0.8884, 0.5068], ["O", 0.1406, 0.0509, 0.7418], ["O", 0.0121, 0.7636, 0.8016], ["O", 0.4469, 0.7758, 0.613], ["Hf", 0.6113, 0.8128, 0.8046], ["Si", 0.3366, 0.8878, 0.8365], ["Hf", 0.8065, 0.658, 0.5821], ["O", 0.0884, 0.0978, 0.9841], ["Hf", 0.6181, 0.7447, 0.655], ["O", 0.6384, 0.5975, 0.9769], ["O", 0.6179, 0.1515, 0.9816], ["O", 0.9035, 0.1643, 0.711], ["O", 0.0045, 0.9822, 0.808], ["Hf", 0.5088, 0.9185, 0.5786], ["O", 0.3371, 0.6277, 0.8025], ["O", 0.3399, 0.5645, 0.7098], ["Hf", 0.429, 0.4281, 0.68], ["Hf", 0.1509, 0.6549, 0.811], ["O", 0.6514, 0.1216, 0.485], ["O", 0.1081, 0.7234, 0.5009], ["O", 0.703, 0.2295, 0.6712], ["Hf", 0.0287, 0.4663, 0.6197], ["O", 0.0219, 0.6058, 0.5721], ["O", 0.7338, 0.2137, 0.8813], ["O", 0.2184, 0.8473, 0.8155], ["O", 0.5398, 0.0255, 0.9109], ["O", 0.9129, 0.1804, 0.9442], ["O", 0.8844, 0.0027, 0.8779], ["O", 0.9699, 0.8919, 0.7199], ["O", 0.8104, 0.5564, 0.7881], ["Hf", 0.8665, 0.5646, 0.8475], ["Hf", 0.4789, 0.5521, 0.8241], ["O", 0.5703, 0.13, 0.724], ["O", 0.7648, 0.3007, 0.5088], ["O", 0.8108, 0.4245, 0.7119], ["O", 0.3464, 0.9653, 0.596], ["O", 0.7779, 0.792, 0.7858], ["Hf", 0.0373, 0.0651, 0.6889], ["O", 0.4786, 0.7476, 0.691], ["O", 0.8785, 0.868, 0.4889], ["O", 0.1872, 0.1344, 0.5749], ["Hf", 0.7401, 0.1661, 0.7349], ["O", 0.3337, 0.0222, 0.852], ["O", 0.066, 0.0035, 0.5126], ["O", 0.0362, 0.522, 0.837], ["O", 0.7176, 0.6924, 0.7083], ["O", 0.2479, 0.7332, 0.6588], ["O", 0.2523, 0.6337, 0.5554], ["O", 0.0982, 0.0522, 0.8985], ["Hf", 0.4746, 0.3615, 0.575], ["O", 0.4334, 0.5047, 0.6207], ["O", 0.9344, 0.5083, 0.9066], ["O", 0.6624, 0.8265, 0.5932], ["Hf", 0.6966, 0.5388, 0.7429], ["Hf", 0.7907, 0.8646, 0.7267], ["Hf", 0.321, 0.6327, 0.6117], ["Hf", 0.7847, 0.9524, 0.611], ["O", 0.7949, 0.0763, 0.5691], ["O", 0.3519, 0.2199, 0.8959], ["O", 0.14, 0.5203, 0.7682], ["O", 0.1647, 0.6595, 0.8763], ["O", 0.544, 0.6621, 0.7728], ["O", 0.4652, 0.3868, 0.8531], ["O", 0.3069, 0.3347, 0.5709], ["O", 0.7594, 0.4309, 0.8647], ["Si", 0.1231, 0.6188, 0.5354], ["Hf", 0.5506, 0.1503, 0.6583], ["O", 0.2919, 0.3402, 0.7904], ["O", 0.0332, 0.3573, 0.9475], ["O", 0.5993, 0.8953, 0.749], ["O", 0.1099, 0.6283, 0.9733], ["O", 0.6684, 0.3361, 0.5939], ["O", 0.9831, 0.2846, 0.8559], ["Hf", 0.3252, 0.8896, 0.6574], ["O", 0.4407, 0.8796, 0.8015], ["O", 0.4714, 0.2891, 0.639], ["O", 0.1124, 0.2184, 0.6863], ["O", 0.3556, 0.1207, 0.7698], ["O", 0.6799, 0.6095, 0.6235], ["Hf", 0.1946, 0.9697, 0.553], ["Hf", 0.1562, 0.596, 0.7003], ["Hf", 0.3679, 0.2153, 0.8264], ["O", 0.5181, 0.2116, 0.5507], ["O", 0.4677, 0.3439, 0.9582], ["Hf", 0.4586, 0.9997, 0.7425], ["O", 0.7715, 0.9932, 0.949], ["O", 0.1282, 0.8441, 0.5861], ["O", 0.8594, 0.5077, 0.6086], ["O", 0.2972, 0.983, 0.9601], ["Hf", 0.7484, 0.4004, 0.6464], ["O", 0.0798, 0.3473, 0.5754], ["Hf", 0.1094, 0.5253, 0.9064], ["Hf", 0.3805, 0.713, 0.7418], ["O", 0.9139, 0.3333, 0.6448], ["O", 0.5539, 0.6988, 0.8554], ["Hf", 0.1038, 0.889, 0.7644], ["O", 0.2155, 0.4135, 0.8725], ["Hf", 0.6504, 0.3129, 0.8316], ["O", 0.3619, 0.3665, 0.4766], ["O", 0.4156, 0.5774, 0.8923], ["O", 0.5952, 0.4557, 0.6932], ["Hf", 0.3702, 0.3983, 0.9092], ["O", 0.5956, 0.4529, 0.7913], ["O", 0.0277, 0.684, 0.6714], ["O", 0.7759, 0.3911, 0.9606], ["O", 0.1199, 0.5004, 0.5075]]}, "structure_after_r2scan": {"lattice_angstrom": [[11.592, 0.0, 0.0], [0.0, 11.592, 0.0], [0.0, 0.0, 31.324]], "sites_fractional": [["Ge", 0.9894, 0.9676, 0.4629], ["Ge", 0.2366, 0.2935, 0.4574], ["Ge", 0.0309, 0.405, 0.5188], ["Ge", 0.2393, 0.7935, 0.4662], ["Ge", 0.5479, 0.0057, 0.4693], ["Ge", 0.7268, 0.2394, 0.4577], ["Ge", 0.4793, 0.4668, 0.471], ["Ge", 0.8031, 0.7487, 0.4671], ["Ge", 0.1014, 0.4078, 0.4119], ["Sn", 0.3686, 0.1169, 0.4257], ["Ge", 0.1167, 0.8725, 0.4109], ["Sn", 0.3766, 0.6382, 0.429], ["Ge", 0.6125, 0.3769, 0.4164], ["Sn", 0.8838, 0.1252, 0.4184], ["Ge", 0.6481, 0.8648, 0.4185], ["Sn", 0.9134, 0.586, 0.4203], ["Ge", 0.0066, 0.2576, 0.3688], ["Ge", 0.2461, 0.997, 0.3702], ["Ge", 0.9974, 0.7437, 0.3685], ["Ge", 0.2536, 0.5092, 0.3717], ["Ge", 0.4947, 0.2465, 0.3717], ["Ge", 0.7522, 0.9976, 0.37], ["Ge", 0.5065, 0.7534, 0.3734], ["Ge", 0.7478, 0.4962, 0.3718], ["Ge", 0.125, 0.125, 0.3253], ["Ge", 0.375, 0.375, 0.3253], ["Ge", 0.125, 0.625, 0.3253], ["Ge", 0.375, 0.875, 0.3253], ["Ge", 0.625, 0.125, 0.3253], ["Ge", 0.875, 0.375, 0.3253], ["Ge", 0.625, 0.625, 0.3253], ["Ge", 0.875, 0.875, 0.3253], ["Ge", 0.0041, 0.9959, 0.2806], ["Ge", 0.2459, 0.2541, 0.2806], ["Ge", 0.0041, 0.4959, 0.2806], ["Ge", 0.2459, 0.7541, 0.2806], ["Ge", 0.5041, 0.9959, 0.2806], ["Ge", 0.7459, 0.2541, 0.2806], ["Ge", 0.5041, 0.4959, 0.2806], ["Ge", 0.7459, 0.7541, 0.2806], ["Ge", 0.125, 0.375, 0.2328], ["Sn", 0.375, 0.125, 0.2328], ["Ge", 0.125, 0.875, 0.2328], ["Sn", 0.375, 0.625, 0.2328], ["Ge", 0.625, 0.375, 0.2328], ["Sn", 0.875, 0.125, 0.2328], ["Ge", 0.625, 0.875, 0.2328], ["Sn", 0.875, 0.625, 0.2328], ["Ge", 0.0041, 0.2541, 0.185], ["Ge", 0.2459, 0.9959, 0.185], ["Ge", 0.0041, 0.7541, 0.185], ["Ge", 0.2459, 0.4959, 0.185], ["Ge", 0.5041, 0.2541, 0.185], ["Ge", 0.7459, 0.9959, 0.185], ["Ge", 0.5041, 0.7541, 0.185], ["Ge", 0.7459, 0.4959, 0.185], ["Ge", 0.125, 0.125, 0.1403], ["Ge", 0.375, 0.375, 0.1403], ["Ge", 0.125, 0.625, 0.1403], ["Ge", 0.375, 0.875, 0.1403], ["Ge", 0.625, 0.125, 0.1403], ["Ge", 0.875, 0.375, 0.1403], ["Ge", 0.625, 0.625, 0.1403], ["Ge", 0.875, 0.875, 0.1403], ["Ge", 0.9997, 0.9971, 0.0945], ["Ge", 0.2429, 0.2618, 0.096], ["Ge", 0.0, 0.4967, 0.0938], ["Ge", 0.2524, 0.7526, 0.0957], ["Ge", 0.4982, 0.9945, 0.0926], ["Ge", 0.7449, 0.2562, 0.097], ["Ge", 0.497, 0.4992, 0.0954], ["Ge", 0.7469, 0.7553, 0.0924], ["Ge", 0.1123, 0.3672, 0.0461], ["Sn", 0.3697, 0.1368, 0.0466], ["Ge", 0.1262, 0.8692, 0.0507], ["Sn", 0.3737, 0.6253, 0.0424], ["Ge", 0.6221, 0.3775, 0.052], ["Sn", 0.875, 0.1379, 0.0462], ["Ge", 0.6212, 0.8726, 0.0427], ["Sn", 0.872, 0.6218, 0.0418], ["Ge", 0.0077, 0.2394, 0.987], ["Ge", 0.2138, 0.0187, 0.0058], ["Ge", 0.0253, 0.7417, 0.9991], ["Ge", 0.207, 0.5178, 0.0016], ["Ge", 0.5202, 0.2542, 0.0007], ["Ge", 0.7124, 0.0349, 0.002], ["Ge", 0.5404, 0.71, 0.9942], ["Ge", 0.7283, 0.4896, 0.9989], ["O", 0.5251, 0.4576, 0.5241], ["O", 0.2454, 0.4636, 0.9502], ["O", 0.5255, 0.1777, 0.8232], ["Hf", 0.8618, 0.3313, 0.9105], ["Hf", 0.6955, 0.1962, 0.5518], ["O", 0.3542, 0.8633, 0.7138], ["O", 0.9298, 0.9485, 0.6411], ["O", 0.158, 0.2837, 0.5079], ["O", 0.176, 0.7319, 0.7459], ["Hf", 0.2097, 0.2055, 0.7403], ["O", 0.7112, 0.8609, 0.6664], ["O", 0.7619, 0.6754, 0.5143], ["O", 0.1431, 0.9427, 0.6575], ["O", 0.8323, 0.7103, 0.8675], ["O", 0.1654, 0.1711, 0.8207], ["O", 0.4027, 0.0409, 0.6714], ["O", 0.7281, 0.2628, 0.7786], ["Hf", 0.9643, 0.0047, 0.9381], ["Hf", 0.9663, 0.3133, 0.703], ["O", 0.2195, 0.5166, 0.6423], ["Hf", 0.0266, 0.1102, 0.8472], ["Si", 0.2014, 0.2789, 0.5597], ["O", 0.5971, 0.0012, 0.6135], ["O", 0.7614, 0.0241, 0.7429], ["O", 0.9924, 0.8459, 0.9602], ["O", 0.3111, 0.3023, 0.7063], ["Hf", 0.0476, 0.8006, 0.6258], ["O", 0.685, 0.9191, 0.847], ["O", 0.5396, 0.9313, 0.5179], ["Hf", 0.6955, 0.0389, 0.8944], ["Hf", 0.1154, 0.3653, 0.8142], ["Hf", 0.8654, 0.8508, 0.8363], ["O", 0.4914, 0.7555, 0.9428], ["O", 0.8833, 0.7793, 0.5944], ["O", 0.0544, 0.2902, 0.7598], ["Hf", 0.3685, 0.0436, 0.9112], ["Si", 0.4506, 0.7096, 0.897], ["O", 0.3647, 0.8146, 0.8799], ["O", 0.0578, 0.4504, 0.6891], ["O", 0.2938, 0.9105, 0.4968], ["O", 0.1316, 0.0297, 0.7399], ["O", 0.0004, 0.7524, 0.8066], ["O", 0.4483, 0.773, 0.6212], ["Hf", 0.5991, 0.8111, 0.805], ["Si", 0.3271, 0.8802, 0.8354], ["Hf", 0.7821, 0.6522, 0.5761], ["O", 0.0861, 0.0926, 0.9837], ["Hf", 0.6162, 0.7087, 0.6583], ["O", 0.632, 0.5962, 0.9767], ["O", 0.6191, 0.1462, 0.9814], ["O", 0.8867, 0.1564, 0.6989], ["O", 0.9824, 0.976, 0.8084], ["Hf", 0.5103, 0.8935, 0.5777], ["O", 0.3291, 0.6227, 0.804], ["O", 0.3209, 0.5586, 0.7163], ["Hf", 0.4091, 0.425, 0.6825], ["Hf", 0.1456, 0.6493, 0.8147], ["O", 0.6378, 0.1277, 0.4871], ["O", 0.1344, 0.7329, 0.5016], ["O", 0.6883, 0.2311, 0.6578], ["Hf", 0.0397, 0.4927, 0.6242], ["O", 0.0786, 0.6317, 0.5791], ["O", 0.7272, 0.2019, 0.8798], ["O", 0.2046, 0.8415, 0.8176], ["O", 0.5314, 0.0216, 0.9114], ["O", 0.9072, 0.1734, 0.9443], ["O", 0.8766, 0.9902, 0.8809], ["O", 0.9526, 0.8858, 0.7231], ["O", 0.8145, 0.5384, 0.7865], ["Hf", 0.8601, 0.5514, 0.847], ["Hf", 0.4719, 0.5495, 0.8273], ["O", 0.564, 0.1211, 0.7113], ["O", 0.7765, 0.2891, 0.5073], ["O", 0.7965, 0.3973, 0.7067], ["O", 0.3492, 0.9536, 0.5882], ["O", 0.7672, 0.7961, 0.7863], ["Hf", 0.0197, 0.0397, 0.6882], ["O", 0.483, 0.6785, 0.6931], ["O", 0.8857, 0.8686, 0.4851], ["O", 0.1996, 0.145, 0.5716], ["Hf", 0.725, 0.1808, 0.7233], ["O", 0.3303, 0.0157, 0.8496], ["O", 0.0719, 0.0202, 0.505], ["O", 0.0324, 0.5119, 0.8384], ["O", 0.7134, 0.6694, 0.7112], ["O", 0.227, 0.7442, 0.6466], ["O", 0.2934, 0.643, 0.5535], ["O", 0.0917, 0.0418, 0.8981], ["Hf", 0.4857, 0.3693, 0.5784], ["O", 0.4505, 0.5088, 0.6215], ["O", 0.9276, 0.4984, 0.9068], ["O", 0.66, 0.7867, 0.5901], ["Hf", 0.6915, 0.5156, 0.7439], ["Hf", 0.7731, 0.8644, 0.7268], ["Hf", 0.3283, 0.6307, 0.6143], ["Hf", 0.7807, 0.9253, 0.6096], ["O", 0.7866, 0.0653, 0.5732], ["O", 0.3434, 0.208, 0.895], ["O", 0.1306, 0.5171, 0.7699], ["O", 0.1593, 0.6482, 0.8787], ["O", 0.5391, 0.6587, 0.7768], ["O", 0.455, 0.3813, 0.8537], ["O", 0.3227, 0.3413, 0.5652], ["O", 0.7563, 0.4176, 0.8642], ["Si", 0.1599, 0.632, 0.5364], ["Hf", 0.5358, 0.1479, 0.6457], ["O", 0.2785, 0.325, 0.7905], ["O", 0.0265, 0.3499, 0.9484], ["O", 0.5861, 0.8873, 0.7466], ["O", 0.1065, 0.6201, 0.9745], ["O", 0.68, 0.3503, 0.5854], ["O", 0.9765, 0.2764, 0.8555], ["Hf", 0.3079, 0.9007, 0.6503], ["O", 0.4241, 0.8644, 0.7981], ["O", 0.4576, 0.2962, 0.6397], ["O", 0.0996, 0.1965, 0.6859], ["O", 0.3485, 0.1079, 0.7667], ["O", 0.6883, 0.574, 0.6276], ["Hf", 0.2011, 0.9854, 0.5447], ["Hf", 0.1509, 0.5856, 0.7079], ["Hf", 0.3575, 0.2009, 0.8253], ["O", 0.5297, 0.1965, 0.5689], ["O", 0.4653, 0.333, 0.9569], ["Hf", 0.4518, 0.0005, 0.7339], ["O", 0.7673, 0.9845, 0.9515], ["O", 0.1236, 0.8675, 0.5763], ["O", 0.8777, 0.5187, 0.596], ["O", 0.2896, 0.9743, 0.9599], ["Hf", 0.7619, 0.4026, 0.6379], ["O", 0.0973, 0.3658, 0.5772], ["Hf", 0.1023, 0.5109, 0.9076], ["Hf", 0.3862, 0.7056, 0.7435], ["O", 0.9241, 0.3475, 0.6392], ["O", 0.5458, 0.7005, 0.8574], ["Hf", 0.0819, 0.8786, 0.7674], ["O", 0.2073, 0.3995, 0.873], ["Hf", 0.6436, 0.3034, 0.8301], ["O", 0.3672, 0.3613, 0.4705], ["O", 0.4099, 0.574, 0.8938], ["O", 0.561, 0.4379, 0.708], ["Hf", 0.3634, 0.3859, 0.9089], ["O", 0.595, 0.4543, 0.7974], ["O", 0.0264, 0.6512, 0.6616], ["O", 0.7666, 0.3877, 0.9604], ["O", 0.1421, 0.5127, 0.5103]]}, "definitions": "The barrier for holes is the channel's valence edge less the insulator's, and that for electrons is the insulator's conduction edge less the channel's. By our own rule, the glass's valence edge passes over one filled level for every 20 anions, which in oxides usually puts it 0.2 to 0.7 eV under the highest, and with nitrogen can put it further. Its conduction edge passes over up to as many empty levels that are spread over fewer than ten atoms.", "notes_on_the_results": {"caveats": ["The channel has next to no gap in this calculation, and any that the real one has would lower the barrier for electrons."]}, "run_times": ["r²SCAN and HSE06 on the channel's crystal in our DFT code (8 atoms): 55 s on 16 vCPUs (Intel Xeon).", "melt, quench and vibrations of the glass with PET-MAD, 6 runs (99 atoms): 1,576 to 2,757 s each on 4 vCPUs (AMD EPYC).", "r²SCAN relaxation of the glass in our DFT code, 6 runs (99 atoms): 158 to 299 s each on 16 vCPUs (AMD EPYC, Intel Xeon).", "levels of the glass in our DFT code, once with HSE06 and twice with dielectric-dependent PBE0, 6 runs (99 atoms): 419 to 753 s each on 16 vCPUs (AMD EPYC, Intel Xeon).", "melt and quench of the insulator on the channel with PET-MAD, 10 runs (233 atoms): 817 to 1,363 s each on 16 vCPUs (AMD EPYC, Intel Xeon).", "r²SCAN relaxation of the stack in our DFT code, 10 runs (233 atoms): 381 to 1,244 s each on 16 vCPUs (AMD EPYC, Intel Xeon)."]}